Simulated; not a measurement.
{"formula": "Tl3Pa2PuTe6", "space_group": "C2/m", "property": "effective masses", "method": {"name": "r²SCAN+rVV10 without spin–orbit coupling or phonons, as the bare bands' conductivity masses, averaged over each edge's carriers at 300 K", "program": "The DFT code and BoltzTraP2 26.3.1", "known_error": "Our tests don't cover masses that fail their checks, or that are from a gap under 0.1 eV."}, "notes": ["Carrier masses, by BoltzTraP2 on the DFT code's bands in r²SCAN+rVV10 without spin–orbit coupling, whose gap is 0.06 eV. They are averaged over the carriers in all of a band edge's valleys at 300 K, with one relaxation time. The figures in these notes are only a guide, and aren't given as values.", "Values are capped at 50 mₑ. A heavier mass is only rough, and the interpolation's noise can make it far too light.", "In reality an actinide's 5f bands are much changed by spin–orbit coupling and by correlation, which are left out, so the figures for any edge that is made of them are only a rough guide.", "The remaining notes are on the crystal's structure and ground state.", "Few compounds of Pa have been made, so a missing competing phase is likelier than usual.", "A partly filled 5f shell has several states in r²SCAN, and a calculation can end in one that is up to 0.1 eV per atom above the lowest, with another gap and another ranking of the magnetic orders. In our tests, r²SCAN's volumes for metals with moments on uranium, plutonium or americium ran from 6% too small to 15% too large.", "r²SCAN+rVV10 can choose the wrong magnetic order, or give one to a crystal that really has none."], "caution": "Some of these results are doubtful; see the notes after them.", "structure": {"cell": {"a": 7.578, "b": 13.142, "c": 8.7, "beta": 106.91}, "sites": [["Tl", "2a", 0, 0, 0], ["Tl", "4g", 0, 0.3357, 0], ["Pa", "4h", 0, 0.1677, 0.5], ["Pu", "2d", 0, 0.5, 0.5], ["Te", "4i", 0.2333, 0, 0.7203], ["Te", "8j", 0.2446, 0.3305, 0.7236]], "relaxed_in": "r²SCAN+rVV10", "starting_structure": "a calculated one from the Alexandria database"}, "values": {"electron_mass_mₑ": null, "hole_mass_mₑ": null}, "ground_state": {"method": "r²SCAN+rVV10", "program": "dft", "energy_above_hull_meV_per_atom": 27, "magnetic_order": "antiferromagnetic", "kind_of_order_is_decided_in_this_method": false}, "notes_on_the_results": {"notes": ["Electrons: 1.80 mₑ along b, 2.13 along a and over 290 normal to the ab plane, with a harmonic mean of 2.92. Their density-of-states mass, with all bands and valleys, is 6.01 mₑ. At the edge's own wavevector, the next band of its spin lies 0.14 eV higher. Among the states within 0.1 eV of the edge, that vertical distance falls to zero.", "Holes: 0.93 mₑ along b, 1.11 along a and 170 normal to the ab plane, with a harmonic mean of 1.51. Their density-of-states mass, with all bands and valleys, is 3.42 mₑ. At the edge's own wavevector, the next band of its spin lies 0.03 eV lower. Among the states within 0.1 eV of the edge, that vertical distance falls to zero.", "The magnetic cell is twice as large as the crystal's primitive cell. That folds the bands, so the next band can be the same one, brought from another wavevector.", "With a gap under 0.1 eV the masses are unsure, since a slight error in the levels could close it, or change a light mass greatly.", "The remaining notes are on the crystal's structure and ground state.", "The ground state's moments on protactinium and plutonium are the spins alone, without the orbital moments that spin–orbit coupling brings. The real moments on protactinium and plutonium, and their order, may be quite different, and in many such metals they vanish.", "The magnetic order is undecided, since the lowest states are too close to rank with confidence.", "In r²SCAN+rVV10, a gap as narrow as this crystal's is often half the real one, or less."]}, "run_times": {"this_property": ["r²SCAN+rVV10 single point with band energies, with its SCF unconverged, 7 runs (24 atoms, 147 k-points, spin-polarised): from 9.6 min (bands at 320 k-points) to 14 min (bands at 24 k-points) on 16 vCPUs (Intel Xeon), summing to 78 min.", "r²SCAN+rVV10 single point with band energies, 7 runs (24 atoms, 147 k-points, spin-polarised): from 3.7 min (bands at 24 k-points) to 14 min (bands at 320 k-points) on 16 vCPUs, summing to 68 min.", "BoltzTraP2, band interpolation and Boltzmann transport (24 atoms, 24 bands, 605 irreducible k-points): 21 s on 4 vCPUs (AMD EPYC).", "Together these used 39 vCPU-hours."]}}